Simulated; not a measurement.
{"defect": "a vacancy of Si", "place": "1.7 Å into the Si from interface 1, Si(111) under Si₃N₄", "stack": "Si₃N₄ on Si(111)", "series": ["the Si vacancy in a stack of Si₃N₄ on Si(111), by its depth at interface 1, Si(111) under Si₃N₄"], "model": "The clean cell has 280 atoms and is 11.5 × 13.3 Å in the plane. It repeats 15 Å of Si and 12 Å of amorphous Si₃N₄, with no vacuum. In the plane the Si has r²SCAN's lattice constant (a = 5.444 Å). The film is one small network of about 2.8 g/cm³, which stands in for the glass. 15% of its atoms are H, which its band edges and permittivity leave out. The channel's atoms with one, two and three bonds to N number 11, 0 and 0 at interface 1, and 11, 0 and 0 at interface 2. The cell has one twofold N atom and one fourfold N atom. The cell is one of 48 networks that were annealed by switching bonds under a model of springs, with 25 H atoms on chosen sorts of site. The learned potential PET-MAD relaxed the lowest, and r²SCAN chose among eight for a low energy, a clean gap, a small field in the channel and a usual density. The cell was aged until 47 anneals and pushes with PET-MAD proposed nothing that r²SCAN put 0.01 eV lower. r²SCAN then relaxed its atoms and its period. A real interface has many local structures, and this is only one.", "method": "Plane-wave PAW DFT in our DFT code, with waves that fade out about a cutoff of 510 eV and end at 561, the one k-point (¼, ¼, ¼) and 0.01 eV of Gaussian smearing. The meta-GGA r²SCAN and the screened hybrid HSE06 each relaxed all the atoms, at a fixed lattice. The learned potential PET-MAD, which knows no charge, relaxed 72 starts near this site and proposed 31 forms. Rough neutral single points, and then the relaxed states' orbitals, suggested which charges could be stable with the Fermi level between about -1.5 and 2.7 eV on HSE06's scale below. No charge past ±4 was tried, nor past ±2 in a cell that differs from the clean one only by an O atom or an added H. r²SCAN relaxed the likeliest forms, and some that were built by rule, with the charge +4, +3, +2, +1, 0, −1, −2, −3 or −4. In each charge that it held, it also relaxed any new form among the lowest two that another learned potential found from those forms and 32 or more distortions. That search had two rounds, whose starts and forms are counted together, repeats included. The second had more and other distortions, and handed up to twice as many forms to r²SCAN. HSE06 relaxed the lowest of them and further starts, with the charge +2, +1, 0, −1 or −2. Each charge's lowest state was then solved again, in every functional, with a free spin and a search for lower electronic states. A charge counts only if it stays at the defect. Its periodic images are removed by this study's own solution of Komsa and Pasquarello's model, with a Gaussian charge and a fitted dipole between layers of calculated permittivity, lined up at the far atoms. As a check, HSE06 relaxed each state again in a cell of twice the area, without that search. A layer's band edges are calculated apart, in the same functional on a k-mesh, and lined up by the potential at its inner atoms. They are the bulk material's, and lack a thin layer's confinement, though a monolayer's are those of the lone sheet. A crystal's have r²SCAN's shift from spin–orbit coupling, which nothing else has, and a glass's lie in the tails of its bands. No energy has vibrations or temperature.", "known_errors": "Against 10 measured levels of dangling bonds at Si and SiC under SiO₂, HSE06 was 0.58 eV off on average (28% of the gap). That failed our check, as it did no better between like cases than predicting no change. On Si its +1/0 levels were on average 0.31 eV too low (28%), and its 0/−1 levels 0.13 eV too high (12%). On SiC those of a C adatom over a second-layer C, which may not be the measured centre, were 2.01 eV too high (62%). Against 46 measured levels of main-group defects in bulk crystals, placed in the middle of such stacks' channels, HSE06 gave a value for 43, and was 0.13 eV off on average (7% of the gap). That missed our marks, but beat predicting no change between like cases. Against 24 measured levels of transition metals placed likewise, HSE06 was 0.18 eV off on average (13% of the gap). That passed our check. Against 9 measured levels in insulators, which are less surely assigned, HSE06 gave a value for 7, and was 0.54 eV off on average (8% of the insulator's calculated gap), mostly too low. That missed our marks, but beat predicting no change between like cases. Against 36 measured valence offsets at insulators, HSE06 was 0.73 eV off on average (36% of their size), mostly too low. That missed our marks, but beat predicting no change between like cases. HSE06's isotropic hyperfine couplings were a median of 22% from 9 measured ones. That missed our marks, but beat predicting no change between like cases. This stack's HSE06 barrier for holes from Si into amorphous Si₃N₄, as a mean over its interfaces, is 0.50 eV (26%) under the median of 5 laboratories' measurements. This stack's HSE06 barrier for electrons from the valence edge of Si into amorphous Si₃N₄, as a mean over its interfaces, is 0.13 eV (4%) under one laboratory's measurement. At the nitride's K centre (a dangling bond on Si with three N behind it), HSE06 had the neutral's spin on that Si, as measured, at 6 of 6 sites, and the measured negative U at 2 of 6 sites (with no value at 1). The mean of its two levels was 1.22 eV too low (27% of the gap). This is no independent check. A 4×4 k-mesh moved r²SCAN's formation energies of seven defects by up to 0.03 eV (about 1%) in a stack on Si that is 12 Å wide, and a Si vacancy's by 0.18 eV (about 5%) in one of 11 Å. The search for forms had one round unless the method says two, and it can miss a lower one, above all in a glass. After one round, a harder search put some charge over 0.1 eV lower in r²SCAN in 18 of 70 random defects, by 0.55 eV on average (19% of those formation energies) and up to 1.3. After two, a third round did so in 8 of 50 others, by 0.47 eV on average (23% of those formation energies) and up to 1.0. A state with fewer than two unpaired electrons had our DFT code's light search for lower electronic states, and its standard one lowered none of 180 such states. In 139 defects, VASP's r²SCAN levels on the same structures differed by 0.02 eV on average (0.8% of the first layer's HSE06 gap).", "notes": ["In HSE06's charge +2, +1 and 0 a neighbouring N has moved into the vacant site and left its own, which makes another defect. So a level between such a charge and another joins two different defects.", "In charge +1 the atoms ended in different forms in HSE06 and r²SCAN, so part of their difference is one of structure.", "In HSE06's charge +2, +1 and 0 one of the stack's own H atoms has left its bond (N147–H148), which makes another defect. Its energy and levels include that reaction.", "At a level outside the gap of Si, one of the two charges would in time give its carrier to those bands. It stays at the defect here, since this thin cell's gap is wider or its own atoms hold it."], "conventions": "Edges, levels and orbitals count from each functional's own valence edge of Si, where that layer comes nearest to the defect. A formation energy has the Fermi level there, and exchanges atoms with Si. A solid element has its r²SCAN structure, a dense k-mesh, and no spin unless it's Cr, Mn, Fe, Co or Ni. Atoms keep their numbers in the clean stack. The near atoms' places count from the defect's centre, with z across the layers. Each is at its periodic image nearest that, so a bond may cross the cell's edge. An IAO charge is an atom's charge in our DFT code's intrinsic atomic orbitals. A distortion includes any shift of whole layers against each other, which so small a cell can exaggerate.", "the_site_in_the_clean_stack_in_HSE06": {"atoms": [{"atom": "Si102", "bonds_angstrom": ["Si 2.298", "Si 2.333", "Si 2.354", "Si 2.384"], "bond_angles_degrees": [101.3, 102.6, 103.8, 112.5, 114.2, 120.3], "iao_charge": -0.11}], "distances_between_its_neighbours_angstrom": [3.66, 3.68, 3.69, 3.87, 3.89, 4.06]}, "band_edges_eV": {"HSE06": {"Si": {"valence": 0.0, "conduction": 1.13}, "amorphous Si₃N₄": {"valence": -1.48, "conduction": 2.96}}, "HISS": {"Si": {"valence": 0.0, "conduction": 1.41}, "amorphous Si₃N₄": {"valence": -1.76, "conduction": 3.51}}, "TASK": {"Si": {"valence": 0.0, "conduction": 1.0}, "amorphous Si₃N₄": {"valence": -1.38, "conduction": 3.13}}, "r²SCAN": {"Si": {"valence": 0.0, "conduction": 0.76}, "amorphous Si₃N₄": {"valence": -1.15, "conduction": 2.4}}, "G₀W₀ from HSE06, in the bulk crystal, on HSE06's scale, with no like correction to the defect's levels": {"known_error": "G₀W₀'s edges aren't shown to be better than the hybrids'. It has no vertex terms or vibrations, its gap of Si is 1.41 eV, or 26% over the 1.12 measured at room temperature, and a start from r²SCAN made seven crystals' gaps 6 to 15% narrower.", "Si": {"valence": -0.55, "conduction": 0.86}}}, "lowest held charges as the Fermi level rises through the gap of Si": {"HSE06": ["0"], "HISS": ["0"], "TASK": ["0"], "r²SCAN": ["0"]}, "charge_transition_levels": [{"charges": "+2/+1", "eV": {"HSE06": 0.13, "HISS": 0.23, "TASK": -0.16, "r²SCAN": -0.17}, "against Si": {"in the gap": ["HSE06", "HISS"], "under the valence edge": ["TASK", "r²SCAN"]}, "in_HSE06": {"both_charges_can_be_the_lowest": false, "mass_weighted_distortion_angstrom_root_u": 2.0, "from the edges of Si, eV": {"over_valence": 0.13, "under_conduction": 1.0}, "from the edges of amorphous Si₃N₄, eV": {"over_valence": 1.61, "under_conduction": 2.83}, "at the fixed atoms of charge +2": {"vertical_level_eV": 0.42, "relaxation_energy_eV": 0.29}, "at the fixed atoms of charge +1": {"vertical_level_eV": -0.26, "relaxation_energy_eV": 0.39}, "eV in a cell of twice the area": 0.11}}, {"charges": "+2/0", "eV": {"HSE06": -0.24, "HISS": -0.14, "TASK": -0.66, "r²SCAN": -0.51}, "against Si": {"under the valence edge": ["HSE06", "HISS", "TASK", "r²SCAN"]}, "in_HSE06": {"both_charges_can_be_the_lowest": true, "mass_weighted_distortion_angstrom_root_u": 5.2, "note": "The two charges differ in their bonds, so the distortion and any relaxation energy include that rebonding, which may have a barrier.", "from the edges of Si, eV": {"over_valence": -0.24, "under_conduction": 1.37}, "from the edges of amorphous Si₃N₄, eV": {"over_valence": 1.24, "under_conduction": 3.2}, "eV in a cell of twice the area": -0.25}}, {"charges": "+1/0", "eV": {"HSE06": -0.61, "HISS": -0.51, "TASK": -1.15, "r²SCAN": -0.85}, "against Si": {"under the valence edge": ["HSE06", "HISS", "TASK", "r²SCAN"]}, "in_HSE06": {"both_charges_can_be_the_lowest": false, "mass_weighted_distortion_angstrom_root_u": 4.5, "note": "The two charges differ in their bonds, so the distortion and any relaxation energy include that rebonding, which may have a barrier.", "from the edges of Si, eV": {"over_valence": -0.61, "under_conduction": 1.73}, "from the edges of amorphous Si₃N₄, eV": {"over_valence": 0.87, "under_conduction": 3.57}, "at the fixed atoms of charge +1": {"vertical_level_eV": 1.21, "relaxation_energy_eV": 1.82}, "eV in a cell of twice the area": -0.62}}, {"charges": "0/−1", "eV": {"HSE06": 2.27, "HISS": 2.69, "TASK": 2.22, "r²SCAN": 1.98}, "against Si": {"over the conduction edge": ["HSE06", "HISS", "TASK", "r²SCAN"]}, "in_HSE06": {"both_charges_can_be_the_lowest": false, "mass_weighted_distortion_angstrom_root_u": 13.3, "note": "The two charges differ in their bonds, so the distortion and any relaxation energy include that rebonding, which may have a barrier.", "from the edges of Si, eV": {"over_valence": 2.27, "under_conduction": -1.15}, "from the edges of amorphous Si₃N₄, eV": {"over_valence": 3.75, "under_conduction": 0.69}, "at the fixed atoms of charge −1": {"vertical_level_eV": 0.59, "relaxation_energy_eV": 1.68}, "eV in a cell of twice the area": 2.25}}, {"charges": "0/−2", "eV": {"HSE06": 1.72, "HISS": 2.1, "TASK": 1.6, "r²SCAN": 1.46}, "against Si": {"over the conduction edge": ["HSE06", "HISS", "TASK", "r²SCAN"]}, "in_HSE06": {"both_charges_can_be_the_lowest": true, "mass_weighted_distortion_angstrom_root_u": 14.0, "note": "The two charges differ in their bonds, so the distortion and any relaxation energy include that rebonding, which may have a barrier.", "from the edges of Si, eV": {"over_valence": 1.72, "under_conduction": -0.6}, "from the edges of amorphous Si₃N₄, eV": {"over_valence": 3.2, "under_conduction": 1.24}, "eV in a cell of twice the area": 1.7}}, {"charges": "−1/−2", "eV": {"HSE06": 1.17, "HISS": 1.52, "TASK": 0.99, "r²SCAN": 0.94}, "against Si": {"over the conduction edge": ["HSE06", "HISS", "r²SCAN"], "in the gap": ["TASK"]}, "in_HSE06": {"both_charges_can_be_the_lowest": false, "mass_weighted_distortion_angstrom_root_u": 2.6, "note": "The two charges differ in their bonds, so the distortion and any relaxation energy include that rebonding, which may have a barrier.", "from the edges of Si, eV": {"over_valence": 1.17, "under_conduction": -0.04}, "from the edges of amorphous Si₃N₄, eV": {"over_valence": 2.65, "under_conduction": 1.79}, "at the fixed atoms of charge −1": {"vertical_level_eV": 1.5, "relaxation_energy_eV": 0.33}, "at the fixed atoms of charge −2": {"vertical_level_eV": 0.9, "relaxation_energy_eV": 0.27}, "eV in a cell of twice the area": 1.16}}], "U = E(q+1) + E(q−1) − 2E(q), in eV, by q": {"+1": {"HSE06": -0.74, "HISS": -0.74, "TASK": -0.99, "r²SCAN": -0.68}, "0": {"HSE06": 2.88, "HISS": 3.2, "TASK": 3.37, "r²SCAN": 2.83}, "−1": {"HSE06": -1.1, "HISS": -1.17, "TASK": -1.23, "r²SCAN": -1.04}}, "charge_states": [{"charge": "+2", "formation_energy_eV": {"HSE06": 2.55, "HISS": 2.63, "r²SCAN": 2.93}, "in_HSE06": {"net_spin_moment_mu_B": 0, "atoms": [{"atom": "Si90", "bonds_angstrom": {"N147": 1.839, "Si74": 2.369, "Si77": 2.397, "Si73": 2.416}, "bond_angles_degrees": [101.7, 106.2, 106.7, 108.2, 114.6, 118.9], "iao_charge": 0.39, "iao_charge_in_the_clean_stack": -0.01}, {"atom": "Si111", "bonds_angstrom": {"N276": 1.815, "N147": 1.821, "Si99": 2.41, "Si100": 2.43}, "bond_angles_degrees": [98.4, 102.5, 105.1, 112.3, 112.4, 124.2], "iao_charge": 0.76, "iao_charge_in_the_clean_stack": 0.48}, {"atom": "Si109", "bonds_angstrom": {"N147": 1.854, "Si97": 2.435, "Si187": 2.483, "Si103": 2.485}, "bond_angles_degrees": [89.7, 104.3, 108.5, 117.5, 117.6, 119.2], "iao_charge": 0.35, "iao_charge_in_the_clean_stack": 0.46}, {"atom": "Si110", "bonds_angstrom": {"N238": 1.764, "Si106": 2.35, "Si98": 2.426}, "bond_angles_degrees": [110.2, 115.6, 132.4], "iao_charge": 0.73, "iao_charge_in_the_clean_stack": 0.43}, {"atom": "N147", "bonds_angstrom": {"Si111": 1.821, "Si90": 1.839, "Si109": 1.854}, "bond_angles_degrees": [114.3, 117.4, 120.3], "iao_charge": -0.97, "iao_charge_in_the_clean_stack": -1.03}, {"atom": "H148", "bonds_angstrom": {"N276": 1.025}, "iao_charge": 0.31, "iao_charge_in_the_clean_stack": 0.3}, {"atom": "Si187", "bonds_angstrom": {"N254": 1.737, "N238": 1.743, "N276": 1.93, "Si109": 2.483}, "bond_angles_degrees": [83.9, 85.0, 106.8, 108.3, 117.1, 144.5], "iao_charge": 1.09, "iao_charge_in_the_clean_stack": 1.47}], "distances_across_the_defect_angstrom": {"Si111–Si109": 3.09, "Si90–Si111": 3.13, "Si90–Si109": 3.2, "Si109–Si110": 3.76, "Si111–Si110": 3.99, "Si90–Si110": 4.21}, "new_bonds_angstrom": {"Si90–N147": 1.84, "Si109–Si187": 2.48, "Si111–N147": 1.82, "H148–N276": 1.03}, "broken_bonds_angstrom": {"N147–H148": 3.08, "N147–Si187": 3.09}, "largest_move_of_a_host_atom_angstrom": {"within 5 Å": 3.44, "beyond": 1.18}, "localised_orbitals": [{"eV": 0.39, "spin": "both", "filling": 0.0, "share_on_the_near_atoms": 0.65, "largest_shares": {"Si110": 0.4}}], "included_correction_for_periodic_images_eV": 0.33, "near_atoms_angstrom": {"N147": [-0.28, 0.33, -0.03], "Si90": [-0.07, 0.15, -1.85], "Si109": [-1.51, -0.72, 0.87], "Si111": [-0.02, 1.98, 0.69], "Si110": [2.16, -1.28, 1.42], "N276": [-0.31, 1.55, 2.43], "Si187": [-0.31, -0.29, 3.0], "H148": [-1.32, 1.71, 2.52], "N238": [1.2, -1.15, 2.9], "Si73": [0.04, -2.06, -2.81], "Si77": [1.92, 1.16, -2.73], "Si103": [-1.77, -3.08, 0.15], "Si74": [-1.94, 1.22, -2.85], "Si97": [-3.72, 0.25, 0.54], "Si100": [1.99, 3.31, 0.38], "Si106": [1.85, -3.39, 0.44], "Si99": [-1.85, 3.48, 0.21], "Si98": [4.02, 0.02, 0.56], "N254": [-0.45, 0.39, 4.59]}}, "change of HSE06's formation energy in a cell of twice the area, eV": 0.06, "higher_forms_without_the_electronic_search": {"HSE06": [{"eV_higher": 0.14, "net_spin_moment_mu_B": 0, "new_bonds_angstrom": {"Si90–N147": 1.85, "Si109–H148": 1.8, "Si111–N147": 1.85, "H148–Si187": 1.59}, "broken_bonds_angstrom": {"N147–H148": 2.79, "N147–Si187": 3.23}}], "r²SCAN": [{"eV_higher": 0.04, "net_spin_moment_mu_B": 0, "new_bonds_angstrom": {"Si90–N147": 1.85, "Si109–H148": 1.79, "Si111–N147": 1.86, "H148–Si187": 1.6}, "broken_bonds_angstrom": {"N147–H148": 2.79, "N147–Si187": 3.24}}, {"eV_higher": 0.09, "net_spin_moment_mu_B": 0, "new_bonds_angstrom": {"Si90–N147": 1.83, "Si109–Si187": 2.47, "Si111–N147": 1.84, "H148–N238": 1.03}, "broken_bonds_angstrom": {"N147–H148": 4.02, "N147–Si187": 3.05}}, {"eV_higher": 0.53, "net_spin_moment_mu_B": 0}, {"eV_higher": 0.64, "net_spin_moment_mu_B": 0}, {"eV_higher": 1.24, "net_spin_moment_mu_B": 0, "new_bonds_angstrom": {"Si110–Si111": 2.52}, "broken_bonds_angstrom": {"Si99–Si111": 3.63}}]}}, {"charge": "+1", "formation_energy_eV": {"HSE06": 2.68, "HISS": 2.86, "r²SCAN": 2.76}, "in_HSE06": {"net_spin_moment_mu_B": 1, "atoms": [{"atom": "Si90", "bonds_angstrom": {"N147": 1.812, "Si74": 2.356, "Si77": 2.396, "Si73": 2.423}, "bond_angles_degrees": [101.1, 103.2, 106.9, 109.4, 115.5, 120.3], "iao_charge": 0.41, "iao_charge_in_the_clean_stack": -0.01}, {"atom": "Si111", "bonds_angstrom": {"N147": 1.797, "N276": 1.818, "Si99": 2.392, "Si100": 2.427}, "bond_angles_degrees": [99.9, 103.6, 106.1, 108.5, 111.1, 125.7], "iao_charge": 0.77, "iao_charge_in_the_clean_stack": 0.48}, {"atom": "Si109", "bonds_angstrom": {"N147": 1.836, "Si97": 2.428, "Si103": 2.492, "Si187": 2.492}, "bond_angles_degrees": [92.9, 103.6, 104.5, 116.4, 119.7, 119.9], "iao_charge": 0.35, "iao_charge_in_the_clean_stack": 0.46}, {"atom": "Si110", "bonds_angstrom": {"N238": 1.813, "Si106": 2.325, "Si98": 2.421}, "bond_angles_degrees": [109.5, 113.0, 125.7], "iao_charge": 0.38, "iao_charge_in_the_clean_stack": 0.43}, {"atom": "N147", "bonds_angstrom": {"Si111": 1.797, "Si90": 1.812, "Si109": 1.836}, "bond_angles_degrees": [115.6, 120.3, 121.6], "iao_charge": -0.99, "iao_charge_in_the_clean_stack": -1.03}, {"atom": "H148", "bonds_angstrom": {"N276": 1.026}, "iao_charge": 0.31, "iao_charge_in_the_clean_stack": 0.3}, {"atom": "Si187", "bonds_angstrom": {"N238": 1.726, "N254": 1.75, "N276": 1.947, "Si109": 2.492}, "bond_angles_degrees": [83.2, 84.3, 107.4, 108.9, 119.8, 143.1], "iao_charge": 1.08, "iao_charge_in_the_clean_stack": 1.47}], "distances_across_the_defect_angstrom": {"Si111–Si109": 3.08, "Si90–Si111": 3.13, "Si90–Si109": 3.19, "Si109–Si110": 3.53, "Si111–Si110": 3.87, "Si90–Si110": 4.02}, "new_bonds_angstrom": {"Si90–N147": 1.81, "Si109–Si187": 2.49, "Si111–N147": 1.8, "H148–N276": 1.03}, "broken_bonds_angstrom": {"N147–H148": 3.05, "N147–Si187": 3.17}, "largest_move_of_a_host_atom_angstrom": {"within 5 Å": 3.42, "beyond": 1.09}, "hirshfeld_spins": {"Si110": 0.5}, "hyperfine_couplings_MHz": [{"atom": "Si110", "isotope": "Si-29", "isotropic": -250.9, "principal_values": [-390.0, -183.5, -179.1]}, {"atom": "Si118", "isotope": "Si-29", "isotropic": -35.6, "principal_values": [-45.6, -31.3, -30.1]}, {"atom": "N147", "isotope": "N-14", "isotropic": 30.3, "principal_values": [27.3, 27.6, 36.0]}, {"atom": "N238", "isotope": "N-14", "isotropic": 7.0, "principal_values": [5.4, 5.5, 10.2]}], "localised_orbitals": [{"eV": -0.16, "spin": "up", "filling": 1.0, "share_on_the_near_atoms": 0.6, "largest_shares": {"Si110": 0.36, "N147": 0.06}}, {"eV": 1.15, "spin": "down", "filling": 0.0, "share_on_the_near_atoms": 0.47, "largest_shares": {"Si110": 0.14, "Si109": 0.05, "N147": 0.05, "Si103": 0.04}}], "included_correction_for_periodic_images_eV": 0.08, "near_atoms_angstrom": {"N147": [-0.4, 0.42, -0.1], "Si109": [-1.5, -0.7, 0.85], "Si90": [-0.1, 0.18, -1.87], "Si111": [-0.05, 2.0, 0.68], "Si110": [1.95, -1.25, 1.28], "N276": [-0.3, 1.56, 2.42], "Si187": [-0.28, -0.3, 2.99], "H148": [-1.31, 1.7, 2.52], "N238": [1.19, -1.21, 2.92], "Si73": [0.04, -2.06, -2.79], "Si77": [1.92, 1.16, -2.72], "Si103": [-1.76, -3.08, 0.15], "Si74": [-1.96, 1.22, -2.87], "Si97": [-3.73, 0.23, 0.55], "Si100": [1.98, 3.3, 0.38], "Si106": [1.88, -3.42, 0.45], "Si99": [-1.87, 3.49, 0.21], "Si98": [3.95, -0.05, 0.62], "N254": [-0.44, 0.4, 4.58]}}, "change of HSE06's formation energy in a cell of twice the area, eV": 0.04, "higher_forms_without_the_electronic_search": {"HSE06": [{"eV_higher": 0.07, "net_spin_moment_mu_B": 1, "new_bonds_angstrom": {"Si90–N147": 1.83, "Si109–H148": 1.77, "Si111–N147": 1.83, "H148–Si187": 1.61}, "broken_bonds_angstrom": {"N147–H148": 2.8, "N147–Si187": 3.29}}], "r²SCAN": [{"eV_higher": 0.03, "net_spin_moment_mu_B": 1, "new_bonds_angstrom": {"Si90–N147": 1.82, "Si109–Si187": 2.49, "Si111–N147": 1.8, "H148–N276": 1.03}, "broken_bonds_angstrom": {"N147–H148": 3.06, "N147–Si187": 3.18}}, {"eV_higher": 0.13, "net_spin_moment_mu_B": 1, "new_bonds_angstrom": {"Si90–N147": 1.93, "Si109–Si187": 2.44, "Si110–N147": 2.11, "Si111–N147": 1.96}, "broken_bonds_angstrom": {"Si109–N147": 3.25, "N147–Si187": 3.14}}, {"eV_higher": 0.45, "net_spin_moment_mu_B": 1}, {"eV_higher": 0.86, "net_spin_moment_mu_B": 1, "new_bonds_angstrom": {"Si90–Si111": 2.54, "Si110–N276": 1.81, "Si215–N266": 2.22}, "broken_bonds_angstrom": {"Si215–N276": 3.59}}, {"eV_higher": 1.08, "net_spin_moment_mu_B": 1, "new_bonds_angstrom": {"Si110–Si111": 2.5}, "broken_bonds_angstrom": {"Si99–Si111": 3.48}}]}}, {"charge": "0", "formation_energy_eV": {"HSE06": 2.07, "HISS": 2.35, "r²SCAN": 1.9}, "in_HSE06": {"net_spin_moment_mu_B": 0, "atoms": [{"atom": "Si90", "bonds_angstrom": {"N147": 1.788, "Si74": 2.338, "Si77": 2.408, "Si73": 2.44}, "bond_angles_degrees": [99.5, 100.0, 107.9, 110.5, 117.4, 121.4], "iao_charge": 0.43, "iao_charge_in_the_clean_stack": -0.01}, {"atom": "Si111", "bonds_angstrom": {"N276": 1.71, "N147": 1.805, "Si99": 2.383, "Si100": 2.444}, "bond_angles_degrees": [102.0, 103.7, 104.5, 107.4, 114.6, 125.1], "iao_charge": 0.85, "iao_charge_in_the_clean_stack": 0.48}, {"atom": "Si109", "bonds_angstrom": {"N147": 1.829, "Si97": 2.397, "Si187": 2.483, "Si103": 2.51}, "bond_angles_degrees": [94.0, 100.4, 103.7, 116.6, 119.4, 122.3], "iao_charge": 0.35, "iao_charge_in_the_clean_stack": 0.46}, {"atom": "Si110", "bonds_angstrom": {"H148": 1.47, "N238": 1.803, "Si106": 2.324, "Si98": 2.429}, "bond_angles_degrees": [98.3, 100.1, 103.2, 109.8, 113.4, 126.9], "iao_charge": 0.5, "iao_charge_in_the_clean_stack": 0.43}, {"atom": "N147", "bonds_angstrom": {"Si90": 1.788, "Si111": 1.805, "Si109": 1.829}, "bond_angles_degrees": [112.2, 123.8, 124.0], "iao_charge": -1.0, "iao_charge_in_the_clean_stack": -1.03}, {"atom": "H148", "bonds_angstrom": {"Si110": 1.47}, "iao_charge": -0.1, "iao_charge_in_the_clean_stack": 0.3}, {"atom": "Si187", "bonds_angstrom": {"N254": 1.761, "N238": 1.763, "N276": 1.767, "Si109": 2.483}, "bond_angles_degrees": [88.2, 88.3, 107.0, 108.5, 118.9, 141.1], "iao_charge": 1.12, "iao_charge_in_the_clean_stack": 1.47}], "distances_across_the_defect_angstrom": {"Si111–Si109": 3.02, "Si90–Si111": 3.17, "Si90–Si109": 3.19, "Si109–Si110": 3.64, "Si111–Si110": 3.95, "Si90–Si110": 4.15}, "new_bonds_angstrom": {"Si90–N147": 1.79, "Si109–Si187": 2.48, "Si110–H148": 1.47, "Si111–N147": 1.8}, "broken_bonds_angstrom": {"N147–H148": 2.07, "N147–Si187": 3.18}, "largest_move_of_a_host_atom_angstrom": {"within 5 Å": 4.29, "beyond": 1.07}, "included_correction_for_periodic_images_eV": 0.0, "near_atoms_angstrom": {"N147": [-0.57, 0.51, -0.15], "H148": [1.02, -0.67, 0.43], "Si90": [-0.17, 0.22, -1.87], "Si109": [-1.55, -0.65, 0.87], "Si111": [-0.09, 1.99, 0.77], "Si110": [2.0, -1.32, 1.32], "N276": [-0.05, 1.46, 2.39], "Si187": [-0.23, -0.21, 2.93], "N238": [1.18, -1.26, 2.93], "Si73": [0.03, -2.04, -2.76], "Si77": [1.89, 1.16, -2.69], "Si103": [-1.76, -3.05, 0.16], "Si74": [-2.01, 1.24, -2.89], "Si97": [-3.75, 0.24, 0.55], "Si100": [1.94, 3.29, 0.37], "Si99": [-1.88, 3.49, 0.26], "Si106": [1.94, -3.48, 0.48], "Si98": [3.97, -0.08, 0.65], "N254": [-0.42, 0.4, 4.58]}}, "change of HSE06's formation energy in a cell of twice the area, eV": 0.03, "higher_forms_without_the_electronic_search": {"r²SCAN": [{"eV_higher": 0.53, "net_spin_moment_mu_B": 0, "new_bonds_angstrom": {"Si90–N147": 1.78, "Si97–H148": 1.51, "Si109–Si110": 2.39, "Si109–Si187": 2.38, "Si111–N147": 1.8}, "broken_bonds_angstrom": {"Si97–Si109": 3.68, "N147–H148": 2.79, "N147–Si187": 3.3}}, {"eV_higher": 0.59, "net_spin_moment_mu_B": 0, "new_bonds_angstrom": {"Si90–Si109": 2.41, "Si110–N147": 1.8, "Si111–N147": 1.84, "H148–Si187": 1.48}, "broken_bonds_angstrom": {"N147–H148": 2.85, "N147–Si187": 2.58}}, {"eV_higher": 1.13, "net_spin_moment_mu_B": 0, "new_bonds_angstrom": {"Si90–Si109": 2.36, "Si103–H148": 1.49, "Si109–Si111": 2.37, "Si110–N147": 1.78}, "broken_bonds_angstrom": {"Si103–Si109": 3.79, "N147–H148": 2.53}}, {"eV_higher": 1.21, "net_spin_moment_mu_B": 0, "new_bonds_angstrom": {"Si90–Si109": 2.38, "Si97–N147": 1.82, "Si109–Si110": 2.5, "Si111–N147": 1.83, "H148–Si187": 1.47}, "broken_bonds_angstrom": {"Si97–Si109": 3.16, "Si97–Si115": 2.71, "Si100–Si111": 2.7, "N147–H148": 2.76, "N147–Si187": 3.12}}, {"eV_higher": 1.38, "net_spin_moment_mu_B": 2, "new_bonds_angstrom": {"Si90–N147": 1.81, "Si111–N147": 1.81, "H148–Si187": 1.48}, "broken_bonds_angstrom": {"N147–H148": 3.33, "N147–Si187": 3.42}}, {"eV_higher": 1.42, "net_spin_moment_mu_B": 0}, {"eV_higher": 1.48, "net_spin_moment_mu_B": 0}, {"eV_higher": 1.75, "net_spin_moment_mu_B": 2, "new_bonds_angstrom": {"Si110–N276": 1.8, "Si111–Si215": 2.44}, "broken_bonds_angstrom": {"Si215–N276": 3.02}}]}}, {"charge": "−1", "formation_energy_eV": {"HSE06": 4.34, "HISS": 5.04, "r²SCAN": 3.88}, "in_HSE06": {"net_spin_moment_mu_B": 1, "atoms": [{"atom": "Si90", "bonds_angstrom": {"Si74": 2.427, "Si77": 2.543, "Si109": 2.586}, "bond_angles_degrees": [95.9, 99.3, 164.8], "iao_charge": 0.01, "iao_charge_in_the_clean_stack": -0.01}, {"atom": "Si111", "bonds_angstrom": {"N276": 1.753, "Si100": 2.376, "Si99": 2.41}, "bond_angles_degrees": [104.6, 109.8, 110.3], "iao_charge": 0.35, "iao_charge_in_the_clean_stack": 0.48}, {"atom": "Si109", "bonds_angstrom": {"N147": 1.765, "Si103": 2.381, "Si97": 2.385, "Si90": 2.586}, "bond_angles_degrees": [100.7, 103.7, 105.7, 110.2, 114.0, 122.8], "iao_charge": 0.4, "iao_charge_in_the_clean_stack": 0.46}, {"atom": "Si110", "bonds_angstrom": {"N238": 1.801, "Si106": 2.342, "Si98": 2.467}, "bond_angles_degrees": [109.4, 111.4, 122.2], "iao_charge": 0.35, "iao_charge_in_the_clean_stack": 0.43}, {"atom": "Si73", "bonds_angstrom": {"Si91": 2.335, "Si94": 2.369, "Si61": 2.39}, "bond_angles_degrees": [98.8, 104.3, 105.1], "iao_charge": -0.12, "iao_charge_in_the_clean_stack": 0.0}], "distances_across_the_defect_angstrom": {"Si90–Si109": 2.59, "Si90–Si111": 2.71, "Si111–Si109": 3.5, "Si90–Si110": 3.55, "Si109–Si110": 3.71, "Si111–Si110": 3.72}, "new_bonds_angstrom": {"Si90–Si109": 2.59}, "broken_bonds_angstrom": {"Si73–Si90": 2.65}, "largest_move_of_a_host_atom_angstrom": {"within 5 Å": 1.07, "beyond": 0.56}, "hirshfeld_spins": {"Si110": 0.45}, "hyperfine_couplings_MHz": [{"atom": "Si110", "isotope": "Si-29", "isotropic": -281.3, "principal_values": [-403.6, -221.6, -218.6]}, {"atom": "Si118", "isotope": "Si-29", "isotropic": -28.4, "principal_values": [-39.5, -23.3, -22.2]}, {"atom": "Si90", "isotope": "Si-29", "isotropic": -34.8, "principal_values": [-38.2, -35.9, -30.2]}, {"atom": "Si115", "isotope": "Si-29", "isotropic": -19.6, "principal_values": [-32.2, -13.6, -13.0]}], "localised_orbitals": [{"eV": 0.3, "spin": "up", "filling": 1.0, "share_on_the_near_atoms": 0.57, "largest_shares": {"Si110": 0.22, "Si109": 0.05, "Si90": 0.04, "Si115": 0.04}}, {"eV": 0.65, "spin": "down", "filling": 1.0, "share_on_the_near_atoms": 0.61, "largest_shares": {"Si111": 0.13, "Si73": 0.11, "Si109": 0.09, "Si77": 0.09}}, {"eV": 0.66, "spin": "up", "filling": 1.0, "share_on_the_near_atoms": 0.6, "largest_shares": {"Si111": 0.13, "Si73": 0.12, "Si109": 0.07, "Si90": 0.07}}, {"eV": 1.49, "spin": "down", "filling": 0.0, "share_on_the_near_atoms": 0.5, "largest_shares": {"Si110": 0.2, "Si90": 0.05, "Si115": 0.04, "Si106": 0.03}}], "included_correction_for_periodic_images_eV": 0.07, "near_atoms_angstrom": {"Si90": [-0.25, 0.2, -1.27], "Si109": [-1.77, -0.95, 0.48], "Si111": [0.07, 2.02, 0.71], "Si110": [1.86, -1.2, 1.22], "N276": [-0.01, 1.43, 2.37], "N147": [-1.39, -1.01, 2.2], "Si187": [-0.16, -0.18, 3.01], "Si77": [1.74, 1.1, -2.58], "Si73": [-0.05, -1.98, -2.76], "N238": [1.28, -1.19, 2.92], "Si74": [-1.95, 1.17, -2.7], "H148": [-1.57, -1.92, 2.59], "Si103": [-1.96, -3.28, 0.0], "Si106": [1.78, -3.39, 0.39], "Si97": [-3.85, 0.23, 0.4], "Si99": [-1.8, 3.46, 0.27], "Si98": [3.92, -0.05, 0.52], "Si100": [1.98, 3.4, 0.42], "Si94": [1.78, -3.29, -2.02], "Si91": [-1.92, -3.31, -2.32], "Si61": [-0.03, -2.16, -5.14]}}, "change of HSE06's formation energy in a cell of twice the area, eV": 0.0, "higher_forms_without_the_electronic_search": {"r²SCAN": [{"eV_higher": 0.26, "net_spin_moment_mu_B": 1, "new_bonds_angstrom": {"Si90–N147": 1.8, "Si111–N147": 1.79, "H148–Si187": 1.47}, "broken_bonds_angstrom": {"N147–H148": 3.39, "N147–Si187": 3.43}}]}}, {"charge": "−2", "formation_energy_eV": {"HSE06": 5.51, "HISS": 6.56, "r²SCAN": 4.83}, "in_HSE06": {"net_spin_moment_mu_B": 0, "atoms": [{"atom": "Si90", "bonds_angstrom": {"Si109": 2.518, "Si74": 2.521, "Si111": 2.529, "Si77": 2.559}, "bond_angles_degrees": [88.2, 90.8, 96.3, 96.6, 104.7, 170.2], "iao_charge": 0.04, "iao_charge_in_the_clean_stack": -0.01}, {"atom": "Si111", "bonds_angstrom": {"N276": 1.747, "Si100": 2.379, "Si99": 2.396, "Si90": 2.529}, "bond_angles_degrees": [103.3, 105.6, 110.2, 111.0, 112.3, 113.8], "iao_charge": 0.4, "iao_charge_in_the_clean_stack": 0.48}, {"atom": "Si109", "bonds_angstrom": {"N147": 1.764, "Si97": 2.364, "Si103": 2.39, "Si90": 2.518}, "bond_angles_degrees": [101.2, 103.3, 108.6, 111.3, 114.0, 118.3], "iao_charge": 0.41, "iao_charge_in_the_clean_stack": 0.46}, {"atom": "Si110", "bonds_angstrom": {"N238": 1.875, "Si106": 2.365, "Si98": 2.48}, "bond_angles_degrees": [103.5, 106.2, 116.4], "iao_charge": 0.15, "iao_charge_in_the_clean_stack": 0.43}, {"atom": "Si73", "bonds_angstrom": {"Si91": 2.333, "Si94": 2.369, "Si61": 2.381}, "bond_angles_degrees": [97.6, 103.4, 105.2], "iao_charge": -0.2, "iao_charge_in_the_clean_stack": 0.0}], "distances_across_the_defect_angstrom": {"Si90–Si109": 2.52, "Si90–Si111": 2.53, "Si90–Si110": 3.08, "Si111–Si109": 3.51, "Si109–Si110": 3.54, "Si111–Si110": 3.54}, "new_bonds_angstrom": {"Si90–Si109": 2.52, "Si90–Si111": 2.53}, "broken_bonds_angstrom": {"Si73–Si90": 2.83}, "largest_move_of_a_host_atom_angstrom": {"within 5 Å": 1.31, "beyond": 0.58}, "localised_orbitals": [{"eV": 0.85, "spin": "both", "filling": 1.0, "share_on_the_near_atoms": 0.63, "largest_shares": {"Si73": 0.1, "Si77": 0.09, "Si109": 0.09, "Si110": 0.08}}, {"eV": 0.98, "spin": "both", "filling": 1.0, "share_on_the_near_atoms": 0.58, "largest_shares": {"Si110": 0.16, "Si73": 0.1, "Si111": 0.06, "Si74": 0.05}}], "included_correction_for_periodic_images_eV": 0.3, "near_atoms_angstrom": {"Si90": [-0.15, 0.25, -1.01], "Si109": [-1.79, -0.92, 0.5], "Si111": [0.06, 2.06, 0.74], "Si110": [1.7, -1.06, 1.07], "N276": [-0.03, 1.47, 2.38], "N147": [-1.44, -0.97, 2.23], "Si187": [-0.17, -0.15, 3.01], "Si77": [1.75, 1.07, -2.51], "N238": [1.25, -1.16, 2.89], "Si73": [-0.02, -1.98, -2.76], "Si74": [-1.86, 1.13, -2.64], "H148": [-1.6, -1.89, 2.62], "Si103": [-1.93, -3.25, -0.01], "Si106": [1.82, -3.33, 0.41], "Si97": [-3.86, 0.22, 0.4], "Si98": [3.91, -0.06, 0.53], "Si99": [-1.81, 3.49, 0.28], "Si100": [1.99, 3.41, 0.43], "Si94": [1.79, -3.31, -2.01], "Si91": [-1.88, -3.31, -2.32], "Si61": [-0.02, -2.19, -5.13]}}, "change of HSE06's formation energy in a cell of twice the area, eV": -0.01, "higher_forms_without_the_electronic_search": {"HSE06": [{"eV_higher": 0.06, "net_spin_moment_mu_B": 0, "new_bonds_angstrom": {"Si90–Si109": 2.43, "Si110–N147": 1.7, "H148–Si187": 1.5}, "broken_bonds_angstrom": {"N147–H148": 2.44}}], "r²SCAN": [{"eV_higher": 0.57, "net_spin_moment_mu_B": 0, "new_bonds_angstrom": {"Si90–Si111": 2.62, "Si109–Si111": 2.57, "Si110–Si111": 2.45}, "broken_bonds_angstrom": {"Si99–Si111": 3.2, "Si100–Si111": 2.81}}]}}], "charges_tried_and_not_held": {"r²SCAN": {"+4": "a hole lay in the stack's own filled states, wholly or in part", "+3": "a hole lay in the stack's own filled states, wholly or in part", "−3": "an electron lay in the stack's own empty states, wholly or in part", "−4": "an electron lay in the stack's own empty states, wholly or in part"}}, "agreement_of_the_functionals": {"formation_energies_of_one_sign": "5 of 5"}, "run_times": ["r²SCAN relaxation in our DFT code, 73 runs (279 to 280 atoms): 68 to 2,477 s each on 16 vCPUs (AMD EPYC, AMD EPYC 9755, Intel Xeon, Intel Xeon 6975P-C).", "search of the defect's forms with the learned potential PET-MAD, 2 runs (279 atoms): 721 to 962 s each on 16 vCPUs (AMD EPYC).", "r²SCAN single point with a search for lower states in our DFT code, 8 runs (279 to 280 atoms): 117 to 331 s each on 16 vCPUs (AMD EPYC, Intel Xeon).", "r²SCAN rough single points on the proposed forms in our DFT code, 8 runs (279 atoms): 76 to 231 s each on 16 vCPUs (AMD EPYC, Intel Xeon, Intel Xeon 6975P-C).", "relaxations with a learned potential, and not DFT, 10 runs (279 atoms): 9 to 18 s each on one shared H100.", "HSE06 relaxation in our DFT code, 9 runs (279 to 280 atoms): 313 to 2,897 s each on 16 vCPUs (AMD EPYC, Intel Xeon).", "HSE06 single point with a search for lower states in our DFT code (280 atoms): 31 s on one H200.", "HSE06 single point with a search for lower states in our DFT code, 5 runs (279 atoms): 498 to 1,652 s each on 32 vCPUs (AMD EPYC, Intel Xeon).", "HISS single point with a search for lower states in our DFT code, 5 runs (279 atoms): 48 to 68 s each on one H100.", "HISS single point with a search for lower states in our DFT code (280 atoms): 64 s on one H200.", "TASK single point with a search for lower states in our DFT code, 5 runs (279 atoms): 12 to 19 s each on one H100.", "TASK single point with a search for lower states in our DFT code (280 atoms): 109 s on 16 vCPUs (AMD EPYC).", "HSE06 single point with a search for lower states in our DFT code, 6 runs (279 atoms): 32 to 81 s each on one H100.", "r²SCAN relaxation in our DFT code (280 atoms): 23 s on one H100.", "HSE06 relaxation in our DFT code (560 atoms): 37 s on one H200.", "HSE06 relaxation in our DFT code, 5 runs (559 atoms): 39 to 77 s each on one H100."]}